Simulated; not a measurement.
{"formula": "Sc3AsN", "space_group": "Cmcm", "property": "electric field gradients and quadrupole couplings", "method": {"name": "r²SCAN", "program": "dft", "known_error": "In our tests on 74 crystals, 83 quadrupole couplings of various elements lay typically 10% from the measured ones, and within 25% four times in five, though small ones can be far off."}, "notes": ["The gradients are for atoms at rest. Vzz is the tensor's principal value of largest size. A coupling is the size of eQVzz/h, for the isotope's tabulated quadrupole moment Q (Stone, IAEA, INDC(NDS)-0833, 2021). A site's number counts its element's sites in the structure's order."], "caution": "Some of these results are doubtful; see the notes after them.", "values": {"sites": {"Sc1": {"Vzz_1e21_V_per_m2": 5.52, "asymmetry": 0.85, "isotope": "45Sc", "quadrupole_coupling_size_MHz": 29.4, "highest_NQR_line_MHz": 5.8}, "Sc2": {"Vzz_1e21_V_per_m2": -0.99, "asymmetry": 0.91, "isotope": "45Sc", "quadrupole_coupling_size_MHz": 5.28, "highest_NQR_line_MHz": 1.03}, "As": {"Vzz_1e21_V_per_m2": -6.83, "asymmetry": 0.07, "Vzz_axis": "along a", "isotope": "75As", "quadrupole_coupling_size_MHz": 51.3, "highest_NQR_line_MHz": 25.7}, "N": {"Vzz_1e21_V_per_m2": -1.39, "asymmetry": 0.52, "isotope": "14N", "quadrupole_coupling_size_MHz": 0.685, "highest_NQR_line_MHz": 0.602}}}, "structure": {"cell": {"a": 3.511, "b": 11.085, "c": 8.454}, "sites": [["Sc", "4c", 0, 0.0557, 0.25], ["Sc", "8f", 0, 0.3744, 0.0506], ["As", "4c", 0, 0.7482, 0.25], ["N", "4a", 0, 0, 0]], "relaxed_in": "r²SCAN", "starting_structure": "a calculated one, made by putting other elements into a structure from the Materials Project or the Crystallography Open Database and relaxing it with the learned potential PET-OMat"}, "ground_state": {"method": "r²SCAN", "program": "dft", "energy_above_hull_meV_per_atom": 42, "magnetic_order": "none"}, "notes_on_the_results": {"notes": ["By Löwdin's projections, As's p orbital along the axis of Vzz holds 1.40 electrons, and the two across it 1.37 each on average. These counts move charge from anions to cations, so they compare only between sites with like neighbours, and to about 0.03 electron. In our tests an imbalance of under 0.2 electron followed the gradient poorly.", "At Sc1, Sc2 and N, a coarser mesh of k-points may change the gradient by up to a quarter, or by 0.04 × 10²¹ V/m² where it is small.", "Where the asymmetry is near 1, Vzz's sign and axis say little."]}, "run_times": {"this_property": ["r²SCAN single point with electric field gradients, 2 runs (10 atoms): 12 s (1,080 k-points) and 25 s (2,430 k-points) on 16 vCPUs (AMD EPYC).", "r²SCAN single point (10 atoms, 576 k-points): 31 s on 4 vCPUs (AMD EPYC).", "Together these used 12 vCPU-minutes."]}}